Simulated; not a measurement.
{"formula": "BaNi2Si2", "space_group": "Cmcm", "property": "phonon-limited electrical resistivity", "method": {"name": "Harmonic phonons and their coupling to the electrons by linear response in r²SCAN, without spin–orbit coupling, and then the Boltzmann equation, whose result our own script scales to the converged plasma energy", "program": "dft", "known_error": "In our tests it gave 0.35 to 1.6 times the measured resistivities of 37 compounds, and typically 0.85 times."}, "notes": ["The mesh of phonons stands for a supercell 11 Å wide. The electrons' smearing of 0.4 eV, with which the phonons were calculated, can hide a weak charge-density wave. For the sums over the Fermi surface, the phonons and their coupling were interpolated onto a much denser mesh.", "The resistivity that is given without an axis is the inverse of the conductivity's mean over directions, the mean free path is a mean too, and the plasma energy a root mean square.", "In our tests on 20 superconductors, λ in r²SCAN was typically 1.5 times the value inferred from experiment."], "values": {"resistivity_300K_microohm_cm": 26, "resistivity_by_axis_300K_microohm_cm": {"a": 25, "b": 28, "c": 26}, "resistivity_rise_300K_percent_per_K": 0.38, "resistivity_77K_microohm_cm": 3.7, "resistivity_of_8nm_wire_along_best_of_three_axes_300K_microohm_cm": 39, "current_weighted_mean_free_path_300K_nm": 9.7, "drude_lifetime_300K_fs": 18, "electronic_thermal_conductivity_by_wiedemann_franz_300K_W_per_m_K": 28, "plasma_energy_eV": 3.2, "plasma_energy_by_axis_eV": {"a": 2.9, "b": 3.4, "c": 3.3}, "root_mean_square_fermi_speed_1e6_m_per_s": 0.49, "states_of_both_spins_at_fermi_level_per_eV_per_atom": 0.32, "electron_phonon_coupling_lambda": 0.21, "transport_electron_phonon_coupling": 0.24, "phonon_energy_below_which_half_of_the_transport_coupling_lies_meV": 18, "phonon_energy_below_which_half_of_the_resistivity_at_77K_lies_meV": 14}, "structure": {"cell": {"a": 6.45, "b": 5.326, "c": 11.484}, "sites": [["Ba", "4c", 0, 0.2029, 0.25], ["Ni", "8e", 0.204, 0, 0], ["Si", "8f", 0, 0.3113, 0.565]], "relaxed_in": "r²SCAN", "starting_structure": "a measured one from the Crystallography Open Database"}, "ground_state": {"method": "r²SCAN", "program": "dft", "energy_above_hull_meV_per_atom": 0, "magnetic_order": "none"}, "notes_on_the_results": {"notes": ["In μΩ cm, the resistivity is 1207 times the transport coupling, λ_tr, over the square of the plasma energy in eV, times 0.93 for how fully 300 K excites the phonons, and times 0.98 for the rest: the current favours the states that scatter least, and the bands change within kT of the Fermi level. The rise with temperature and the value at 77 K are by Ziman's formula, which at 77 K lay 10 to 80% above the full Boltzmann equation in our tests.", "The wire is a square one along c, the best of three directions at right angles, whose walls scatter every electron diffusely. Wires in other directions may differ: in our two tests on cubic metals, they gave up to 7% more in NiAl, and about twice as much in ReO₃.", "The mean free path isn't scaled to the converged plasma energy, and its convergence with the mesh for the Fermi surface wasn't checked. With an eighth of the points on the mesh for the Fermi surface, the resistivity comes out within 1%, and changes by up to 2% along single directions, and the wire's differs by 6%. The full mesh's density of states is within 3% of the converged one. The phonons' own mesh wasn't refined. The phonons were calculated directly at none of the wavevectors that would double the primitive cell, so an instability there could be missed."]}, "run_times": {"this_property": ["r²SCAN single point, 2 runs (10 atoms): 9 s (48 k-points) and 25 s (512 k-points) on 4 vCPUs (AMD EPYC).", "r²SCAN relaxation (10 atoms, 216 k-points, 2 steps): 9 s on 16 vCPUs (AMD EPYC).", "r²SCAN DFPT electron–phonon coupling with its ground state, Boltzmann resistivity and Eliashberg equations (10 atoms, 243 k-points, 9-point q-mesh, 4,608-point fine k- and q-mesh): 61 min on 60 vCPUs (AMD EPYC).", "Together these used 61 vCPU-hours."]}}